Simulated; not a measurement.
{"formula": "ZnInAlF6", "space_group": "Imma", "property": "electric field gradients and quadrupole couplings", "method": {"name": "r²SCAN", "program": "dft", "known_error": "In our tests on 74 crystals, 83 quadrupole couplings of various elements lay typically 10% from the measured ones, and within 25% four times in five, though small ones can be far off."}, "notes": ["The gradients are for atoms at rest. Vzz is the tensor's principal value of largest size. A coupling is the size of eQVzz/h, for the isotope's tabulated quadrupole moment Q (Stone, IAEA, INDC(NDS)-0833, 2021). A site's number counts its element's sites in the structure's order.", "Spin–orbit coupling is left out, which can move the gradients at and beside In. In our tests it moved some heavy elements' by next to nothing, and Bi's in Bi₂Se₃ by over half.", "The remaining notes are on the crystal's structure and ground state.", "The gap of a halide in r²SCAN is typically 25 to 35% too narrow, by our tests."], "values": {"sites": {"Zn": {"Vzz_1e21_V_per_m2": 1.57, "asymmetry": 0.64, "isotope": "67Zn", "quadrupole_coupling_size_MHz": 4.62, "highest_NQR_line_MHz": 1.3}, "In": {"Vzz_1e21_V_per_m2": -5.9, "asymmetry": 0.03, "isotope": "115In", "quadrupole_coupling_size_MHz": 110, "highest_NQR_line_MHz": 18.3}, "Al": {"Vzz_1e21_V_per_m2": 1.2, "asymmetry": 0.08, "Vzz_axis": "towards a neighbouring F", "isotope": "27Al", "quadrupole_coupling_size_MHz": 4.27, "highest_NQR_line_MHz": 1.28}, "F1": {"Vzz_1e21_V_per_m2": 10.4, "asymmetry": 0.12}, "F2": {"Vzz_1e21_V_per_m2": -6.39, "asymmetry": 0.44}, "F3": {"Vzz_1e21_V_per_m2": 7.93, "asymmetry": 0.48}}}, "structure": {"cell": {"a": 7.051, "b": 7.157, "c": 10.034}, "sites": [["Zn", "4a", 0, 0, 0], ["In", "4e", 0, 0.25, 0.6594], ["Al", "4c", 0.25, 0.25, 0.25], ["F", "4e", 0, 0.25, 0.2958], ["F", "4e", 0, 0.25, 0.9063], ["F", "16j", 0.2085, 0.0708, 0.1286]], "relaxed_in": "r²SCAN", "starting_structure": "a calculated one from the Alexandria database"}, "ground_state": {"method": "r²SCAN", "program": "dft", "energy_above_hull_meV_per_atom": 15, "magnetic_order": "none"}, "notes_on_the_results": {"notes": ["Among the atoms of Al, Vzz lies along 2 different directions.", "By Löwdin's projections, Al's p orbital along the axis of Vzz holds 0.37 electrons, and the two across it 0.38 each on average. These counts move charge from anions to cations, so they compare only between sites with like neighbours, and to about 0.03 electron. In our tests an imbalance of under 0.2 electron followed the gradient poorly."]}, "run_times": {"this_property": ["r²SCAN single point with electric field gradients (18 atoms, 144 k-points): 18 s on 4 vCPUs (AMD EPYC).", "r²SCAN single point (18 atoms, 144 k-points): 23 s on 4 vCPUs (AMD EPYC).", "Together these used 2.7 vCPU-minutes."]}}